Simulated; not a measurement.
{"formula": "CoIr5", "space_group": "Amm2", "property": "Bader charges", "method": {"name": "r²SCAN, with Bader's analysis of the density", "program": "our DFT code", "known_error": "In our tests on over 100 crystals, our DFT code's and VASP's mean charges of an element differed by 0.01 e in the median, and by about 0.3 e at most, in perchlorates, where our DFT code's match a calculation with all the electrons."}, "notes": ["Sites are numbered by element in the order of the structure's list, and are given only where an element's atoms differ by 0.05 e or more.", "A Bader charge is not an oxidation state: in a salt it's usually smaller, and in an alloy it also counts how the atoms share the space.", "Our own script averages the atoms' charges, and gives any maximum of the density on a bond between two like atoms of a non-metal or metalloid to those atoms.", "Electrons between the atoms, as in an electride, count as an atom's unless the density has a maximum there.", "The values leave out spin–orbit coupling.", "The remaining notes are on the crystal's structure and ground state.", "r²SCAN puts the magnetic metals Cr, Fe and Co too low in energy beside many of their compounds, so one that has been made can seem unstable, most of all where that element is among its competing phases.", "r²SCAN can give a metal moments that are too large, or that the real one lacks, and can choose the wrong order."], "caution": "The crystal's structure or ground state is in some doubt; see the notes after the results.", "values": {"mean_charges_e": {"Co": 0.56, "Ir": -0.11}, "charges_of_unlike_sites_e": {"Ir1": -0.1, "Ir2": -0.11, "Ir3": -0.11, "Ir4": -0.19, "Ir5": -0.05}, "mean_basin_volumes_Å3": {"Co": 9.6, "Ir": 14.6}}, "structure": {"cell": {"a": 4.338, "b": 2.717, "c": 14.057}, "sites": [["Co", "2a", 0, 0, 0], ["Ir", "2a", 0, 0, 0.3358], ["Ir", "2a", 0, 0, 0.6628], ["Ir", "2b", 0.5, 0, 0.1072], ["Ir", "2b", 0.5, 0, 0.4454], ["Ir", "2b", 0.5, 0, 0.7777]], "relaxed_in": "r²SCAN", "starting_structure": "a calculated one from the Alexandria database"}, "ground_state": {"method": "r²SCAN", "program": "our DFT code", "energy_above_hull_meV_per_atom": 56, "magnetic_order": "antiferromagnetic"}, "notes_on_the_results": {"notes": ["The remaining notes are on the crystal's structure and ground state.", "Another structure of this formula, one from Alexandria in space group Cmmm, lies 41 meV per atom below the crystal."]}, "run_times": {"this_property": ["Our DFT code, r²SCAN single point with Bader charges (12 atoms, 540 k-points, spin-polarised): 53 s on 16 vCPUs (AMD EPYC)."]}}